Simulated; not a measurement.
{"formula": "Sr6Au2N3Cl", "space_group": "P-3m1", "property": "relaxed structure and formation energy", "method": {"name": "r²SCAN", "program": "our DFT code", "known_error": "On compounds other than oxides and halides in our tests, it missed measured formation enthalpies by 0.06 eV per atom and volumes by 1.6% on average. Its competing phases and elements may have used any of our builds. Put on one zero, their energies agreed within 0.13 meV per atom in nine of ten, but about one magnetic run in fifty ended in another state."}, "notes": ["A learned potential took the relaxation's first steps, and DFT finished it. No distortion of lower symmetry was looked for, except any that an order of spins or orbitals brings, so the crystal may be unstable against one.", "The values with spin–orbit coupling rest on a further run, with no atom moved. All the others leave it out. In our tests on six compounds, our DFT code and VASP differed by 0.01 eV per atom on average in the coupling's effect on the formation energy.", "The hull is built from a list of measured and predicted phases of these elements, in the same method. Most of those were relaxed by a learned potential and then loosely by DFT, which in a few left the potential's cell as it was.", "In our tests the cohesive energies of 22 transition metals missed by 0.4 eV per atom on average, and a compound carries its elements' errors in proportion.", "A label such as Sr1 counts that element's sites, in the structure's order.", "The formation energy is relative to fcc Sr (ferromagnetic in r²SCAN, unlike the real metal; the moments lower that metal by about 8 meV per Sr atom), fcc Au, N₂ molecules and Cl₂ molecules.", "Our list of phases has no other structure of this formula, so none was compared.", "With spin–orbit coupling a gap in r²SCAN is usually too narrow, so it needn't be nearer the real one than the gap without."], "caution": "Some of these results are doubtful; see the notes after them.", "structure": {"cell": {"a": 3.882, "c": 21.91}, "sites": [["Sr", "2c", 0, 0, 0.2776], ["Sr", "2d", "1/3", "2/3", 0.0617], ["Sr", "2d", "1/3", "2/3", 0.5994], ["Au", "2d", "1/3", "2/3", 0.8304], ["N", "1a", 0, 0, 0], ["N", "2d", "1/3", "2/3", 0.3401], ["Cl", "1b", 0, 0, 0.5]], "relaxed_in": "r²SCAN", "before_relaxation": {"source": "a calculated one, made by putting other elements into a structure from the Materials Project or the Crystallography Open Database and relaxing it with the learned potential PET-OMat", "space_group": "P-3m1", "cell": {"a": 3.925, "c": 22.056}, "sites": [["Sr", "2c", 0, 0, 0.2776], ["Sr", "2d", "1/3", "2/3", 0.0617], ["Sr", "2d", "1/3", "2/3", 0.5995], ["Au", "2d", "1/3", "2/3", 0.8306], ["N", "1a", 0, 0, 0], ["N", "2d", "1/3", "2/3", 0.3404], ["Cl", "1b", 0, 0, 0.5]]}}, "values": {"formation_energy_eV_per_atom": -1.055, "energy_above_hull_meV_per_atom": 5, "cohesive_energy_eV_per_atom": 3.83, "band_gap_eV": 0.88, "gap_is_direct": true, "least_direct_gap_eV": 0.88, "density_g_per_cm3": 5.79, "volume_Å3_per_atom": 23.83, "magnetic_order": "none", "formation_energy_with_spin_orbit_eV_per_atom": -1.037, "band_gap_with_spin_orbit_eV": 0.77, "least_direct_gap_with_spin_orbit_eV": 0.77, "dimensions_of_bonding": 3, "is_polar": false, "nearest_neighbours_Å": {"Sr–N": 2.6, "Sr–Cl": 3.13, "Sr–Au": 3.26}, "neighbours": {"Sr1 and Sr2": "3 N at 2.62 to 2.63 Å and 3 Au at 3.26 Å", "Sr3": "3 N at 2.60 Å and 3 Cl at 3.13 Å [SrN₃Cl₃ octahedron, angles 77 to 96°]", "Au": "6 Sr at 3.26 Å", "N1 and N2": "6 Sr at 2.60 to 2.63 Å [NSr₆ octahedron, angles 84 to 96°]", "Cl": "6 Sr at 3.13 Å [ClSr₆ octahedron, angles 77 to 103°]"}, "shortest_distances_of_other_pairs_Å": {"Sr–Sr": 3.5, "Au–Au": 3.88}, "lowest_mixture_of_other_formulas": [{"formula": "SrAu", "space_group": "P2_1/m", "share_of_atoms": 0.333, "formation_energy_eV_per_atom": -0.822, "structure_is_from": "the Materials Project"}, {"formula": "SrN", "space_group": "C2/m", "share_of_atoms": 0.333, "formation_energy_eV_per_atom": -0.679, "structure_is_from": "the Materials Project"}, {"formula": "Sr2NCl", "space_group": "R-3m", "share_of_atoms": 0.333, "formation_energy_eV_per_atom": -1.68, "structure_is_from": "the Materials Project"}], "energy_above_that_mixture_meV_per_atom": 5}, "notes_on_the_results": {"notes": ["Through their 3 N, Sr1 and Sr2 each share edges with 3 Sr, and corners with 9 Sr (Sr–N–Sr 95 to 180°). Through its 3 N and 3 Cl, Sr3 shares edges with 12 Sr, and corners with 6 Sr (Sr–N/Cl–Sr 179 to 180°). That count leaves out Au.", "No moments survive from a start with parallel spins.", "The band gap is direct, at M.", "In our tests on compounds of Rh, Ir, Pd, Pt or Au with oxygen or a halogen, so narrow a gap in r²SCAN was typically 45 to 65% narrower than HSE06's, which may itself be too wide."]}, "run_times": {"relaxation_and_ground_state": ["Our DFT code, r²SCAN single point, 3 runs (12 atoms): from 11 s (98 k-points) to 16 s (200 k-points) on 4 vCPUs, summing to 42 s.", "Our DFT code, r²SCAN relaxation (12 atoms, 144 k-points, 4 steps): 9 s on 16 vCPUs (AMD EPYC).", "Our DFT code, r²SCAN single point with band energies (12 atoms, 144 k-points, bands at 60 k-points): 6 s on 16 vCPUs (AMD EPYC).", "Our DFT code, r²SCAN single point with band energies, 2 runs (12 atoms, 144 k-points): 16 s (bands at 14 k-points) and 16 s (bands at 15 k-points) on 4 vCPUs (AMD EPYC).", "Our DFT code, r²SCAN+SOC single point with band energies, 2 runs (12 atoms, 98 k-points): 6 s (with a search for the band edges over many further k-points) and 14 s (bands at 8 k-points) on 16 vCPUs (AMD EPYC).", "Together these used 14 vCPU-minutes."]}}